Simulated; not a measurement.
{"formula": "V3CrMn4", "space_group": "P4/mmm", "property": "magnetocrystalline anisotropy and orbital moments", "method": {"name": "r²SCAN with spin–orbit coupling, in the projected form, by second variation, summed by tetrahedra", "program": "dft", "known_error": "On 20 ferromagnetic metals in our tests, given their measured structures and orders, it had the measured easy direction for 16 and the anisotropy constant within a factor of two for 10, but another order can reverse its sign. r²SCAN has no unique form for spins that can tilt. On 60 random magnets with small cells, in the DFT code but with smearing, older PAW data and coarser k-meshes, the spin–orbit part in its multicollinear form, which we trust less, differed from the projected form's by a median of 21%, and had the other sign for 6. In the projected form, second variation came within 10% of self-consistent runs for 56 of the 58 of those that had both."}, "notes": ["The anisotropy is for 0 K, and includes the dipolar energy. We haven't tested the orbital moments against measurements.", "The remaining notes are on the crystal's structure and ground state.", "r²SCAN can give a metal moments that are too large, or that the real one lacks, and can choose the wrong order.", "r²SCAN's large moments on V or Mn made several metals' volumes over 5% too large in our tests."], "values": {"anisotropy_constant_MJ_per_m3": 0.05, "anisotropy_energy_meV_per_magnetic_atom": 0.0043, "easy_axis": "c", "direction_is_clear_of_the_k_point_error": true, "spin_magnetisation_T": 0.12, "orbital_moments_μB": {"spins along c": {"V1": -0.024, "V2": -0.023, "Cr": -0.014, "Mn1": 0.008, "Mn2": 0.009}, "spins along a": {"V1": -0.025, "V2": -0.023, "Cr": -0.015, "Mn1": 0.009, "Mn2": 0.009}}}, "structure": {"cell": {"a": 3.001, "c": 12.053}, "sites": [["V", "1a", 0, 0, 0], ["V", "2g", 0, 0, 0.2496], ["Cr", "1b", 0, 0, 0.5], ["Mn", "2h", 0.5, 0.5, 0.1239], ["Mn", "2h", 0.5, 0.5, 0.3713]], "relaxed_in": "r²SCAN", "starting_structure": "a calculated one from the Alexandria database"}, "ground_state": {"method": "r²SCAN", "program": "dft", "energy_above_hull_meV_per_atom": 0, "magnetic_order": "ferrimagnetic"}, "notes_on_the_results": {"notes": ["In the calculated order, spins are opposed in all of the Mn2–V2 pairs at 2.58 Å and in all of the Mn1–V1 pairs at 2.60 Å. An element's sites are numbered as they come in the structure. The real crystal's pattern can be another.", "Spin–orbit coupling is added to the collinear state by second variation. In r²SCAN the spin moments within atomic spheres are V1 −2.10, V2 −2.09, Cr −2.98, Mn1 2.87, Mn2 3.17 μB. The magnetic atoms are taken to be those of V1, V2, Cr, Mn1 and Mn2.", "The easy axis is c. Spins at right angles to it, along a, cost 0.0043 meV per magnetic atom more, so K = 0.050 MJ/m³, to within about 0.008 from the k-points and how they are summed.", "In meV per magnetic atom, the energy along a less that along c is made of +0.0067 from spin–orbit coupling in second variation with smearing, −0.0004 from removing the smearing and −0.0020 from the dipolar fields between the atoms (without a sample's shape). Half the change in each element's spin–orbit energy is V +0.0029, Cr +0.0000, Mn +0.0037. That splits what two elements cause together equally between them, and would add up to the first part if second order were exact.", "Orbital moments are means over a site's atoms, projected on orthogonalised (Löwdin) atomic orbitals, in second variation, and positive where parallel to the atom's spin.", "The anisotropy field 2|K|/M would be 1.02 T and the hardness 2.03, but no field, magnetic hardness or energy product is given as a value where μ₀M is under 0.2 T.", "The dipolar part is summed over the spin density of the run without spin–orbit coupling. It leaves out each atom's field on itself, taking an atom to be all the points that lie nearest to it.", "In its projected form, r²SCAN sees the spin density only along the direction that is being tested, so a tilt of the spins away from that direction has no exchange field.", "The finest k-mesh has 3,456 points. The directions' energies are summed on it by tetrahedra, which have no smearing but converge more slowly with the k-mesh. The density, the spin and orbital moments and the elements' shares have a Gaussian smearing of 0.1 eV. The PAW data and the cutoff, of 528 eV, are the defaults of the DFT code."]}, "run_times": {"this_property": ["r²SCAN single point (8 atoms, 432 k-points, spin-polarised): 20 s on 4 vCPUs (Intel Xeon).", "NumPy and SciPy, dipolar sum over the spin density: 3 s on 4 vCPUs (Intel Xeon).", "r²SCAN single point with force-theorem magnetic anisotropy, continued from the converged state (8 atoms, 432 k-points, 3,456-point k-mesh for the non-self-consistent bands, spin-polarised): 3.2 min on 4 vCPUs (Intel Xeon).", "Together these used 14 vCPU-minutes."]}}